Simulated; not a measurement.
{"formula": "Ba6RhPdAg2", "space_group": "P2_1/c", "property": "relaxed structure and formation energy", "method": {"name": "r²SCAN", "program": "dft", "known_error": "On alloys and other crystals with few anions or none in our tests, it missed measured formation enthalpies by 0.05 eV per atom and volumes by 1.5% on average. Its competing phases and elements may have used any of our builds. Put on one zero, their energies agreed within 0.13 meV per atom in nine of ten, but about one magnetic run in fifty ended in another state."}, "notes": ["A learned potential took the relaxation's first steps, and DFT finished it. No distortion of lower symmetry was looked for, except any that an order of spins or orbitals brings, so the crystal may be unstable against one.", "The hull is built from a list of measured and predicted phases of these elements, in the same method. Most of those were relaxed by a learned potential and then loosely by DFT, which in a few left the potential's cell as it was.", "In our tests the cohesive energies of 22 transition metals missed by 0.4 eV per atom on average, and a compound carries its elements' errors in proportion.", "The states at the Fermi level are averaged over about 0.1 eV.", "A label such as Ba1 counts that element's sites, in the structure's order.", "The formation energy is relative to bcc Ba, fcc Rh, fcc Pd (ferromagnetic in r²SCAN, unlike the real metal; the moments lower that metal by about 10 meV per Pd atom) and fcc Ag.", "Our list of phases has no other structure of this formula, so none was compared."], "structure": {"cell": {"a": 7.86, "b": 8.734, "c": 13.97, "beta": 123.37}, "sites": [["Ba", "4e", 0.1177, 0.0388, 0.2456], ["Ba", "4e", 0.2325, 0.6914, 0.0616], ["Ba", "4e", 0.3773, 0.1791, 0.059], ["Rh", "2a", 0, 0, 0], ["Pd", "2d", 0.5, 0, 0.5], ["Ag", "4e", 0.2986, 0.1027, 0.7515]], "relaxed_in": "r²SCAN", "before_relaxation": {"source": "a calculated one from the Alexandria database", "space_group": "P2_1/c", "cell": {"a": 7.865, "b": 8.851, "c": 14.059, "beta": 123.21}, "sites": [["Ba", "4e", 0.1136, 0.0391, 0.2462], ["Ba", "4e", 0.2291, 0.6896, 0.0622], ["Ba", "4e", 0.3834, 0.1784, 0.0598], ["Rh", "2a", 0, 0, 0], ["Pd", "2d", 0.5, 0, 0.5], ["Ag", "4e", 0.3032, 0.1067, 0.7513]]}}, "values": {"formation_energy_eV_per_atom": -0.285, "energy_above_hull_meV_per_atom": 29, "cohesive_energy_eV_per_atom": 3.04, "band_gap_eV": 0.0, "states_at_fermi_level_per_eV_per_atom": 0.73, "unenhanced_sommerfeld_coefficient_mJ_per_K2_per_mol_of_atoms": 1.73, "density_g_per_cm3": 5.18, "volume_Å3_per_atom": 40.05, "magnetic_order": "none", "dimensions_of_bonding": 3, "is_polar": false, "nearest_neighbours_Å": {"Ba–Rh": 3.04, "Ba–Pd": 3.15, "Ba–Ag": 3.42}, "neighbours": {"Ba1": "1 Rh at 3.04 Å, 1 Pd at 3.17 Å and 2 Ag at 3.42 and 3.52 Å", "Ba2": "1 Rh at 3.10 Å, 1 Pd at 3.15 Å and 3 Ag (1 at 3.52, 1 at 3.61 and 1 at 4.13 Å)", "Ba3": "1 Rh at 3.04 Å, 1 Pd at 3.22 Å and 3 Ag (1 at 3.48, 1 at 3.62 and 1 at 4.04 Å)", "Rh": "6 Ba (4 at 3.04 and 2 at 3.10 Å) [octahedron]", "Pd": "6 Ba (2 at 3.15, 2 at 3.17 and 2 at 3.22 Å) [octahedron, angles 87 to 93°]", "Ag": "8 Ba at 3.42 to 4.13 Å"}, "lowest_mixture_of_other_formulas": [{"formula": "BaAg", "space_group": "Pnma", "share_of_atoms": 0.4, "formation_energy_eV_per_atom": -0.267, "structure_is_from": "the Materials Project"}, {"formula": "Ba3Rh", "space_group": "C2/m", "share_of_atoms": 0.4, "formation_energy_eV_per_atom": -0.224, "structure_is_by_analogy": true}, {"formula": "BaPd", "space_group": "P6_3/mmc", "share_of_atoms": 0.2, "formation_energy_eV_per_atom": -0.589, "structure_is_from": "the Materials Project"}], "energy_above_that_mixture_meV_per_atom": 29}, "notes_on_the_results": {"notes": ["No lower state came from starting with parallel spins. The first, coarse run had moments, which died in the relaxation."]}, "run_times": {"relaxation_and_ground_state": ["The learned potential PET-MAD, first guess at the structure, which DFT may not use (20 atoms): 13 s on 4 vCPUs (AMD EPYC).", "r²SCAN single point (20 atoms, 12 k-points, spin-polarised): 56 s on 4 vCPUs (Intel Xeon).", "r²SCAN single point, 3 runs (20 atoms, 54 k-points, light settings): from 14 s to 36 s (spin-polarised) on 16 vCPUs, summing to 74 s.", "r²SCAN relaxation, 2 runs (20 atoms): 31 s (120 k-points, 2 steps) and 1.7 min (60 k-points, spin-polarised, 5 steps) on 16 vCPUs (AMD EPYC).", "r²SCAN single point with band energies (20 atoms, 60 k-points, bands at 124 k-points): 57 s on 16 vCPUs (AMD EPYC).", "Together these used 76 vCPU-minutes."]}}